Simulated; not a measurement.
{"formula": "Ac2FeSnO6", "space_group": "P2_1/c", "property": "Mössbauer parameters", "of": {"nucleus": "119Sn"}, "method": {"name": "r²SCAN", "program": "dft", "known_error": "In our tests its isomer shifts missed 27 measured ones by 0.12 mm/s on average, and its splittings were typically a quarter off, and too large for tin(II)."}, "notes": ["The parameters are for atoms at rest. Velocities are for the γ ray of 23.87 keV. They are calculated without the U, on the structure and in the magnetic order that r²SCAN+U gave. The splitting has the sign of eQVzz, for the excited level's tabulated quadrupole moment Q of −132 mb (Stone, IAEA, INDC(NDS)-0833, 2021).", "The hyperfine field rests on the calculated magnetic order, leaves out its orbital and dipolar parts, and isn't given as a value. At Sb in Pd₂MnSb it was 15% too large (Phys. Rev. C 13, OSTI 7362589).", "The isomer shift is against CaSnO₃ or SnO₂, from the density at the nucleus by a straight line that is fitted to the measured shifts of 27 sites. How well it ranks similar crystals hasn't been tested.", "Spin–orbit coupling is left out, which can move the gradients at and beside Sn. In our tests it moved some heavy elements' by next to nothing, and Bi's in Bi₂Se₃ by over half.", "The gradients are those of the magnetic state, whose order, uneven filling of the orbitals or slight distortion can give a site a gradient or an asymmetry that the structure's symmetry forbids.", "The remaining notes are on the crystal's structure and ground state.", "In our tests on oxides, the gap in r²SCAN with a U missed measured ones by 0.5 eV on average, and was about as often too wide as too narrow.", "r²SCAN+U can choose the wrong magnetic order, or give one to a crystal that really has none."], "caution": "The crystal's structure or ground state is in some doubt; see the notes after the results.", "values": {"sites": {"Sn": {"isomer_shift_mm_per_s": 0.22, "quadrupole_splitting_mm_per_s": -0.24, "Vzz_1e21_V_per_m2": 2.82, "asymmetry": 0.5, "Vzz_axis": "at 80° to its shortest bond (to O)", "contact_hyperfine_field_T": null}}}, "structure": {"cell": {"a": 5.836, "b": 5.902, "c": 9.951, "beta": 125.71}, "sites": [["Fe", "2a", 0, 0, 0], ["Ac", "4e", 0.2413, 0.04, 0.7497], ["Sn", "2d", 0.5, 0, 0.5], ["O", "4e", 0.1774, 0.2035, 0.4578], ["O", "4e", 0.2574, 0.7177, 0.4593], ["O", "4e", 0.3277, 0.0177, 0.2494]], "relaxed_in": "r²SCAN+U (U = 2.5 eV on Fe)", "starting_structure": "a calculated one from the Alexandria database"}, "ground_state": {"method": "r²SCAN+U", "program": "dft", "energy_above_hull_meV_per_atom": 3, "magnetic_order": "antiferromagnetic"}, "notes_on_the_results": {"notes": ["At Sn the calculation gives a contact hyperfine field of size 11.6 T.", "By Löwdin's projections, Sn's valence shell holds 0.76 s and 1.51 p electrons, of which the p orbital along the axis of Vzz holds 0.50 electrons, and the two across it 0.51 each on average. These counts move charge from anions to cations, so they compare only between sites with like neighbours, and to about 0.03 electron. In our tests an imbalance of under 0.2 electron followed the gradient poorly. In a few test crystals an s electron was worth about +3.6 mm/s of shift, and a p electron −0.4.", "The remaining notes are on the crystal's structure and ground state.", "The electrons with a U may settle in several states, and this is the lowest that a search found in this cell."]}, "run_times": {"this_property": ["r²SCAN single point, 3 runs (20 atoms, spin-polarised): from 34 s (36 k-points) to 58 s (150 k-points) on 16 vCPUs, summing to 2.5 min.", "r²SCAN single point with electric field gradients (20 atoms, 150 k-points, spin-polarised): 78 s on 16 vCPUs (Intel Xeon).", "Together these used 60 vCPU-minutes."]}}